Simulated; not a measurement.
{"formula": "C9H25NOPbSi2", "space_group": "P-1", "property": "electric field gradients and quadrupole couplings", "method": {"name": "r²SCAN+rVV10", "program": "dft", "known_error": "In our tests on 74 crystals, 83 quadrupole couplings of various elements lay typically 10% from the measured ones, and within 25% four times in five, though small ones can be far off."}, "notes": ["The gradients are for atoms at rest. Vzz is the tensor's principal value of largest size. A coupling is the size of eQVzz/h, for the isotope's tabulated quadrupole moment Q (Stone, IAEA, INDC(NDS)-0833, 2021). A site's number counts its element's sites in the structure's order.", "Spin–orbit coupling is left out, which can move the gradients at and beside Pb. In our tests it moved some heavy elements' by next to nothing, and Bi's in Bi₂Se₃ by over half.", "We haven't compared a gradient at Pb with measurement, so the known error doesn't cover it.", "Our tests had no ²H, and no ¹⁴N in a molecule. Where water or a CH₃, NH₃ or NH₄ group turns, a measured coupling is an average, and can be far smaller.", "The remaining notes are on the crystal's structure and ground state.", "In a crystal of molecules, the gap in r²SCAN+rVV10 was typically 35 to 45% narrower than by G₀W₀ in our tests.", "With spin–orbit coupling a gap in r²SCAN+rVV10 is usually too narrow, so it needn't be nearer the real one than the gap without."], "caution": "Some of these results are doubtful; see the notes after them.", "values": {"sites": {"N": {"Vzz_1e21_V_per_m2": -3.51, "asymmetry": 0.14, "Vzz_axis": "at 83° to its shortest bond (to Si)", "isotope": "14N", "quadrupole_coupling_size_MHz": 1.73, "highest_NQR_line_MHz": 1.36}, "H1": {"Vzz_1e21_V_per_m2": 2.88, "asymmetry": 0.03, "isotope": "2H", "quadrupole_coupling_size_MHz": 0.199, "highest_NQR_line_MHz": 0.151}, "H2": {"Vzz_1e21_V_per_m2": 2.82, "asymmetry": 0.03, "isotope": "2H", "quadrupole_coupling_size_MHz": 0.195, "highest_NQR_line_MHz": 0.147}, "H3": {"Vzz_1e21_V_per_m2": 2.81, "asymmetry": 0.03, "isotope": "2H", "quadrupole_coupling_size_MHz": 0.194, "highest_NQR_line_MHz": 0.147}, "H4": {"Vzz_1e21_V_per_m2": 2.85, "asymmetry": 0.03, "isotope": "2H", "quadrupole_coupling_size_MHz": 0.197, "highest_NQR_line_MHz": 0.149}, "H5": {"Vzz_1e21_V_per_m2": 2.86, "asymmetry": 0.04, "isotope": "2H", "quadrupole_coupling_size_MHz": 0.198, "highest_NQR_line_MHz": 0.15}, "H6": {"Vzz_1e21_V_per_m2": 2.85, "asymmetry": 0.03, "isotope": "2H", "quadrupole_coupling_size_MHz": 0.197, "highest_NQR_line_MHz": 0.149}, "H7": {"Vzz_1e21_V_per_m2": 2.88, "asymmetry": 0.03, "isotope": "2H", "quadrupole_coupling_size_MHz": 0.199, "highest_NQR_line_MHz": 0.151}, "H8": {"Vzz_1e21_V_per_m2": 2.79, "asymmetry": 0.02, "isotope": "2H", "quadrupole_coupling_size_MHz": 0.193, "highest_NQR_line_MHz": 0.146}, "H9": {"Vzz_1e21_V_per_m2": 2.89, "asymmetry": 0.04, "isotope": "2H", "quadrupole_coupling_size_MHz": 0.2, "highest_NQR_line_MHz": 0.152}, "H10": {"Vzz_1e21_V_per_m2": 2.9, "asymmetry": 0.03, "isotope": "2H", "quadrupole_coupling_size_MHz": 0.2, "highest_NQR_line_MHz": 0.152}, "H11": {"Vzz_1e21_V_per_m2": 2.86, "asymmetry": 0.04, "isotope": "2H", "quadrupole_coupling_size_MHz": 0.198, "highest_NQR_line_MHz": 0.151}, "H12": {"Vzz_1e21_V_per_m2": 2.53, "asymmetry": 0.03, "isotope": "2H", "quadrupole_coupling_size_MHz": 0.175, "highest_NQR_line_MHz": 0.133}, "H13": {"Vzz_1e21_V_per_m2": 2.76, "asymmetry": 0.01, "isotope": "2H", "quadrupole_coupling_size_MHz": 0.191, "highest_NQR_line_MHz": 0.144}, "H14": {"Vzz_1e21_V_per_m2": 2.86, "asymmetry": 0.03, "isotope": "2H", "quadrupole_coupling_size_MHz": 0.197, "highest_NQR_line_MHz": 0.149}, "H15": {"Vzz_1e21_V_per_m2": 2.86, "asymmetry": 0.03, "isotope": "2H", "quadrupole_coupling_size_MHz": 0.198, "highest_NQR_line_MHz": 0.15}, "H16": {"Vzz_1e21_V_per_m2": 2.88, "asymmetry": 0.03, "isotope": "2H", "quadrupole_coupling_size_MHz": 0.199, "highest_NQR_line_MHz": 0.151}, "H17": {"Vzz_1e21_V_per_m2": 2.86, "asymmetry": 0.03, "isotope": "2H", "quadrupole_coupling_size_MHz": 0.198, "highest_NQR_line_MHz": 0.15}, "H18": {"Vzz_1e21_V_per_m2": 2.87, "asymmetry": 0.05, "isotope": "2H", "quadrupole_coupling_size_MHz": 0.198, "highest_NQR_line_MHz": 0.151}, "H19": {"Vzz_1e21_V_per_m2": 2.84, "asymmetry": 0.03, "isotope": "2H", "quadrupole_coupling_size_MHz": 0.197, "highest_NQR_line_MHz": 0.149}, "H20": {"Vzz_1e21_V_per_m2": 2.87, "asymmetry": 0.04, "isotope": "2H", "quadrupole_coupling_size_MHz": 0.199, "highest_NQR_line_MHz": 0.151}, "H21": {"Vzz_1e21_V_per_m2": 2.79, "asymmetry": 0.03, "isotope": "2H", "quadrupole_coupling_size_MHz": 0.193, "highest_NQR_line_MHz": 0.146}, "H22": {"Vzz_1e21_V_per_m2": 2.79, "asymmetry": 0.02, "isotope": "2H", "quadrupole_coupling_size_MHz": 0.193, "highest_NQR_line_MHz": 0.145}, "H23": {"Vzz_1e21_V_per_m2": 2.89, "asymmetry": 0.04, "isotope": "2H", "quadrupole_coupling_size_MHz": 0.2, "highest_NQR_line_MHz": 0.152}, "H24": {"Vzz_1e21_V_per_m2": 2.88, "asymmetry": 0.05, "isotope": "2H", "quadrupole_coupling_size_MHz": 0.199, "highest_NQR_line_MHz": 0.152}, "H25": {"Vzz_1e21_V_per_m2": 2.9, "asymmetry": 0.04, "isotope": "2H", "quadrupole_coupling_size_MHz": 0.201, "highest_NQR_line_MHz": 0.152}, "Pb": {"Vzz_1e21_V_per_m2": -51.4, "asymmetry": 0.75}, "Si1": {"Vzz_1e21_V_per_m2": -0.89, "asymmetry": 0.74}, "Si2": {"Vzz_1e21_V_per_m2": -0.79, "asymmetry": 0.71}, "C1": {"Vzz_1e21_V_per_m2": 0.26, "asymmetry": 0.97}, "C2": {"Vzz_1e21_V_per_m2": -1.32, "asymmetry": 0.03}, "C3": {"Vzz_1e21_V_per_m2": -1.43, "asymmetry": 0.11}, "C4": {"Vzz_1e21_V_per_m2": 3.43, "asymmetry": 0.22}, "C5": {"Vzz_1e21_V_per_m2": -1.39, "asymmetry": 0.02}, "C6": {"Vzz_1e21_V_per_m2": -0.33, "asymmetry": 0.94}, "C7": {"Vzz_1e21_V_per_m2": -1.34, "asymmetry": 0.18}, "C8": {"Vzz_1e21_V_per_m2": -1.32, "asymmetry": 0.13}, "C9": {"Vzz_1e21_V_per_m2": -1.39, "asymmetry": 0.09}, "O": {"Vzz_1e21_V_per_m2": 14.0, "asymmetry": 0.71, "isotope": "17O", "quadrupole_coupling_size_MHz": 8.68, "highest_NQR_line_MHz": 2.41}}}, "structure": {"cell": {"a": 7.182, "b": 10.369, "c": 11.415, "alpha": 86.29, "beta": 70.69, "gamma": 70.79}, "sites": [["N", "2i", 0.1579, 0.285, 0.2795], ["H", "2i", 0.028, 0.933, 0.7854], ["H", "2i", 0.0421, 0.1865, 0.717], ["H", "2i", 0.0532, 0.3275, 0.7907], ["H", "2i", 0.0694, 0.0621, 0.0506], ["H", "2i", 0.1295, 0.5141, 0.8685], ["H", "2i", 0.1311, 0.6394, 0.9636], ["H", "2i", 0.1706, 0.0015, 0.3983], ["H", "2i", 0.1508, 0.7416, 0.1395], ["H", "2i", 0.1294, 0.109, 0.5242], ["H", "2i", 0.2417, -0.0037, 0.136], ["H", "2i", 0.2669, 0.6297, 0.8036], ["H", "2i", 0.277, 0.5255, 0.2414], ["H", "2i", 0.2437, 0.7724, 0.3895], ["H", "2i", 0.2997, 0.2573, 0.9182], ["H", "2i", 0.3149, 1.0103, 0.7648], ["H", "2i", 0.3686, 0.9742, 0.466], ["H", "2i", 0.3542, 0.3715, 0.0006], ["H", "2i", 0.3904, 0.2737, 0.5083], ["H", "2i", 0.3659, 0.794, 0.6089], ["H", "2i", 0.3357, 0.8729, 0.8641], ["H", "2i", 0.4254, 0.7158, 0.2394], ["H", "2i", 0.4392, 0.6093, 0.3652], ["H", "2i", 0.4884, 0.194, -0.0067], ["H", "2i", 0.4579, 0.3652, 0.3728], ["H", "2i", 0.4672, -0.0097, 0.862], ["Pb", "2i", 0.1251, 0.5581, 0.5942], ["Si", "2i", 0.1234, 0.2528, 0.1433], ["Si", "2i", 0.3518, 0.1725, 0.328], ["C", "2i", 0.0524, 0.7178, 0.2282], ["C", "2i", 0.1005, 0.0785, 0.1351], ["C", "2i", 0.1242, 0.6205, 0.8722], ["C", "2i", 0.1841, 0.6212, 0.2984], ["C", "2i", 0.2466, 0.0527, 0.4395], ["C", "2i", 0.3316, 0.6831, 0.3248], ["C", "2i", 0.3374, 0.2704, 0.0011], ["C", "2i", 0.4229, 0.9344, 0.8037], ["C", "2i", 0.4689, 0.2632, 0.4077], ["O", "2i", 0.0497, 0.5902, 0.412]], "relaxed_in": "r²SCAN+rVV10", "starting_structure": "a measured one from the Crystallography Open Database"}, "ground_state": {"method": "r²SCAN+rVV10", "program": "dft", "energy_above_hull_meV_per_atom": 122, "magnetic_order": "none"}, "notes_on_the_results": {"notes": ["By Löwdin's projections, N's p orbital along the axis of Vzz holds 1.67 electrons, and the two across it 1.44 each on average. These counts move charge from anions to cations, so they compare only between sites with like neighbours, and to about 0.03 electron. In our tests such counts followed large changes of a gradient, but not always those of about 10%.", "Where the asymmetry is near 1, Vzz's sign and axis say little.", "The remaining notes are on the crystal's structure and ground state.", "Its volume ends 5% smaller than in the measured structure from which it began. The calculation leaves out thermal and zero-point expansion."]}, "run_times": {"this_property": ["r²SCAN+rVV10 single point with electric field gradients (78 atoms, 60 k-points): 22 s on 16 vCPUs (AMD EPYC).", "r²SCAN+rVV10 single point (78 atoms, 60 k-points): 55 s on 16 vCPUs (AMD EPYC).", "Together these used 21 vCPU-minutes."]}}